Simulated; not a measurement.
{"film": "amorphous ZrO₂", "guest": "Bi", "charge": "+3", "method": "Plane-wave PAW DFT in our DFT code, at Γ, in fixed periodic cells with one added atom of the guest. Many starts were proposed by a learned potential, and r²SCAN found every structure here, with a cutoff of 330 eV, coarse grids and a held total spin. Energies are single points at those structures, with a free spin and the program's search for lower electronic states, in r²SCAN, r²SCAN+rVV10 and PBEsol at 570 eV, and in HSE06 and DD-PBE0 at 510 eV. (The cutoffs are smooth, and the program's warnings quote their upper ends, 10% higher.) Another method may prefer another site, spin or path than r²SCAN's. DD-PBE0 is PBE0 with 1/ε∞ of exact exchange, here 0.22. A full shell with a wide gap was tested for a magnetic state only in r²SCAN. There is no spin–orbit coupling, and no thermal or zero-point term. A cell's highest filled and lowest empty Kohn–Sham levels are given where they lie at the guest, shifted for its images, which can put them outside the gap.", "cells": "The film is modelled by 6 periodic cells, with no surface, which were chosen from 12 for a low energy and a wide gap. First the learned potential PET-MAD-S 1.6 quenched them from the melt at a median rate of about 70 K/ps, with springs to keep hot anions from pairing. r²SCAN, in an earlier build of our DFT code, then aged each by keeping whichever of over 100 local disturbances lowered it, and r²SCAN+rVV10 relaxed it to zero stress. This record uses 3 of them.", "check_against_measurements": "This film and charge haven't been checked. In the method's main check, which it missed, singly charged ions' barriers in SiO₂ and As₂Se₃ were about a quarter too low. Six looser comparisons were from 56% too low to 31% too high, and four disputed or doubtful measurements were missed by factors of 2 to 9.", "known_errors": "Cells' barriers scatter by a median 21% of their mean. A missed chain leaves a barrier too high, and a missed site too low. Searched twice as hard from another seed, 11 barriers under 2.8 eV moved by a mean of 7% (37% at worst). Higher ones are usually too high: 11 moved by a mean of 12% (39% at worst), mostly downwards. The RPA, at r²SCAN's structures, differed from 113 full shells' barriers by a mean of 4%, and VASP's r²SCAN from 14 barriers by 1%. In cells four times as large, 9 barriers at charge +1 moved by a mean of 1.4%, and 3 other saddles weren't found again. Real films have rarer and deeper traps, and other defects, than a few small cells do.", "film_alone": {"atoms_in_a_cell": {"O": 72, "Zr": 36}, "density_g_per_cm3": 5.51, "r²SCAN_permittivity_at_Γ_as_a_median_of_three_cells": {"static": 21.48, "optical": 4.61}, "gap_at_Γ_eV": {"r²SCAN": 4.1, "r²SCAN+rVV10": 4.09, "PBEsol": 3.59, "HSE06": 5.17, "DD-PBE0": 5.66}}, "definitions": "A cell's barrier is the highest top on the lowest chain of hops found that takes the guest from its lowest site to a site at least 10 Å away, and counts from the lowest site. The search, in r²SCAN, pulled the guest from the low sites in many directions, ran elastic bands between some of them, converged the saddles that mattered, and relaxed to both sides of each. The other methods were run only at the first site and r²SCAN's one or two highest tops, so they can miss their own highest. It's that atom's own barrier, with no field and no other defect. The charge is the whole cell's, and the barrier has no correction for its images. The film's strain energy is that of its atoms as they stand, with the guest taken away, over the untouched film. Its lasting change compares the last site with the first, each emptied and relaxed. Two of the film's atoms count as bonded up to 0.33 Å over their covalent radii's sum, unless both are Si, Ge, B or P and they share two or more N, O or C neighbours. A bond is listed as broken or made only if their distance also changes by over 0.5 Å, and a metal's contacts with metals, Si or Ge aren't listed.", "this_charge's_mean_energy_over_the_stablest_at_mid-gap_eV": {"r²SCAN": 0.0, "HSE06": 0.0}, "mean_barrier_eV": {"r²SCAN": 5.32, "r²SCAN+rVV10": 5.31, "PBEsol": 4.88, "HSE06": 5.36, "DD-PBE0": 5.35}, "methods_spread_percent_of_r²SCAN's": 9, "methods_agree_on_the_cells'_order": true, "rates": {"about": "log₁₀ of the rate a second of such a move, from each method's mean barrier, with an assumed prefactor of 10¹³ a second, no field, and the film and the charge unchanged. An error of 0.2 eV is 1.5 powers of ten at 400 °C.", "100 °C": {"r²SCAN": -58.9, "r²SCAN+rVV10": -58.7, "PBEsol": -52.9, "HSE06": -59.4, "DD-PBE0": -59.3, "r²SCAN's_slowest_and_fastest_cells": [-74.7, -41.6]}, "400 °C": {"r²SCAN": -26.8, "r²SCAN+rVV10": -26.8, "PBEsol": -23.5, "HSE06": -27.1, "DD-PBE0": -27.1, "r²SCAN's_slowest_and_fastest_cells": [-35.6, -17.2]}}, "by_cell": {"cell 1": {"search": "16 paths that a learned potential proposed, 681 pulls and 27 bands met 297 sites and 96 converged saddles, in 32,413 force calls, of which the last 5,011 gained little or nothing. It had gone on from a lower site that was found after it first ended.", "barrier_eV": {"r²SCAN": 4.04, "r²SCAN+rVV10": 4.01, "PBEsol": 3.88, "HSE06": 4.17, "DD-PBE0": 4.15}, "r²SCAN": {"lowest_site": {"film's_bonds_changed": {"broken": {"Zr–O": 5}, "made": {"Zr–O": 5}}, "neighbours_Å": "O 2.26, O 2.31, O 2.34, O 2.37, O 2.37, O 2.41", "guest's_Bader_charge_e": 2.0, "cell's_moment_μB": 0, "highest_filled_level": {"over_the_film's_valence_edge_eV": -0.12, "share_on_the_guest": 0.14}, "film's_strain_energy_eV": 3.88, "atoms_within_3.6_Å_of_the_guest_xyz": "O -1.13 1.75 -0.90; O 1.19 -1.59 1.19; O 1.39 1.14 1.49; O -1.69 -1.65 0.01; O -1.66 0.54 1.61; O -0.51 -0.32 -2.34; O 1.91 1.51 -1.37; O 2.64 -1.18 -1.42; O 0.35 -2.81 -1.62; Zr -0.29 -3.34 0.33; Zr 1.62 -0.36 2.95; Zr 1.40 0.46 -3.05; Zr 0.51 3.13 -1.29; Zr -2.35 2.44 0.66; Zr -2.51 0.47 -2.36; Zr -2.72 -1.34 1.89"}, "highest_top": {"distance_from_the_lowest_site_Å": 2.8, "film's_bonds_changed_since_then": {"broken": {"Zr–O": 13}, "made": {"Zr–O": 15}}, "neighbours_Å": "O 2.08, O 2.12, O 2.32, O 2.38, O 2.55, O 2.72, Zr 2.93", "guest's_Bader_charge_e": 1.87, "cell's_moment_μB": 0, "film's_strain_energy_eV": 6.6, "atoms_within_3.6_Å_of_the_guest_xyz": "O 0.90 1.09 1.53; O 1.84 -1.06 0.00; O -2.00 0.68 0.97; O 0.04 -1.39 1.93; O 1.79 1.26 -1.31; O -2.15 -1.65 0.19; O -0.51 2.26 -1.70; O -1.35 -0.33 -2.58; Zr -2.73 0.08 -1.06; Zr 2.78 0.86 0.78; Zr 0.38 0.76 -3.05; Zr -2.03 -1.09 2.21; O 1.65 -0.98 -2.78; Zr 1.55 -2.69 1.46; Zr 0.95 0.06 3.45; O -0.73 3.25 1.34"}, "hops": [{"top_eV": 4.04, "neighbours_at_the_top_Å": "O 2.08, O 2.12, O 2.32, O 2.38, O 2.55, O 2.72, Zr 2.93", "next_site_eV": 1.86, "neighbours_there_Å": "O 2.08, O 2.17, O 2.26, O 2.39, O 2.55, O 2.62, O 2.67", "guest_moves_Å": 5.1, "film's_largest_move_Å": 2.6, "lesser_sites_passed": 6}, {"top_eV": 3.45, "neighbours_at_the_top_Å": "O 2.12, O 2.14, O 2.21, O 2.45, O 2.65", "next_site_eV": 1.99, "neighbours_there_Å": "O 2.10, O 2.15, O 2.25, O 2.33, Zr 3.18", "guest_moves_Å": 2.4, "film's_largest_move_Å": 1.4}, {"top_eV": 3.08, "neighbours_at_the_top_Å": "O 2.13, O 2.26, O 2.27, O 2.32, O 2.33, Zr 3.33", "next_site_eV": 2.46, "neighbours_there_Å": "O 2.12, O 2.18, O 2.23, O 2.33, O 2.37, Zr 3.36", "guest_moves_Å": 0.3, "film's_largest_move_Å": 1.9, "lesser_sites_passed": 3}, {"top_eV": 3.3, "neighbours_at_the_top_Å": "O 2.12, O 2.21, O 2.24, O 2.32, O 2.49", "next_site_eV": 1.28, "neighbours_there_Å": "O 2.06, O 2.17, O 2.27, O 2.28, O 2.47, O 2.67", "guest_moves_Å": 2.4, "film's_largest_move_Å": 2.2, "lesser_sites_passed": 3}, {"top_eV": 2.57, "neighbours_at_the_top_Å": "O 2.15, O 2.28, O 2.30, O 2.31, O 2.35", "next_site_eV": 0.86, "neighbours_there_Å": "O 2.16, O 2.17, O 2.31, O 2.32, O 2.46", "guest_moves_Å": 1.2, "film's_largest_move_Å": 1.6, "lesser_sites_passed": 2}, {"top_eV": 4.02, "neighbours_at_the_top_Å": "O 2.14, O 2.20, O 2.22, O 2.43, O 2.53, O 2.64", "next_site_eV": 3.25, "neighbours_there_Å": "O 2.16, O 2.27, O 2.30, O 2.33, O 2.34, O 2.56", "guest_moves_Å": 5.8, "film's_largest_move_Å": 1.5, "lesser_sites_passed": 3}], "film's_bonds_changed_at_the_end": {"broken": {"Zr–O": 25}, "made": {"Zr–O": 23}}, "lasting_change_in_the_film_eV": 1.7}}, "cell 2": {"search": "6 paths that a learned potential proposed, 215 pulls and 9 bands met 131 sites and 37 converged saddles, in 13,539 force calls, of which the last 5,216 gained little or nothing.", "barrier_eV": {"r²SCAN": 6.49, "r²SCAN+rVV10": 6.48, "PBEsol": 5.9, "HSE06": 6.55, "DD-PBE0": 6.53}, "r²SCAN": {"lowest_site": {"film's_bonds_changed": {"broken": {"Zr–O": 6}, "made": {"Zr–O": 8}}, "neighbours_Å": "O 2.19, O 2.19, O 2.27, O 2.43, O 2.50, O 2.52", "guest's_Bader_charge_e": 2.01, "cell's_moment_μB": 0, "film's_strain_energy_eV": 3.33, "atoms_within_3.6_Å_of_the_guest_xyz": "O -0.41 -0.65 -2.05; O 0.43 2.02 -0.73; O -1.86 -1.29 0.23; O -2.04 1.25 -0.44; O -0.47 1.67 1.80; O 1.69 -1.75 -0.66; O 0.16 -2.86 1.43; Zr -2.52 1.86 1.55; O 1.39 -0.14 3.21; Zr -2.32 -2.14 -1.57; Zr 1.03 -2.11 -2.67; O 2.82 1.12 -1.89"}, "highest_top": {"distance_from_the_lowest_site_Å": 6.4, "film's_bonds_changed_since_then": {"broken": {"Zr–O": 9}, "made": {"Zr–O": 8}}, "neighbours_Å": "O 2.10, O 2.17, O 2.18, O 2.39, O 2.64, Zr 2.79", "guest's_Bader_charge_e": 1.82, "cell's_moment_μB": 0, "highest_filled_level": {"over_the_film's_valence_edge_eV": -0.05, "share_on_the_guest": 0.11}, "lowest_empty_level": {"over_the_film's_valence_edge_eV": 3.32, "share_on_the_guest": 0.18}, "film's_strain_energy_eV": 6.14, "atoms_within_3.6_Å_of_the_guest_xyz": "O 1.58 0.26 1.36; O 0.97 1.47 -1.26; O -1.45 0.78 1.43; O -0.54 -0.99 -2.10; O -0.71 -1.94 1.65; Zr -2.12 -1.64 -0.78; Zr 0.12 -0.34 2.85; O 0.54 -2.87 -0.58; O 0.67 2.91 0.86; Zr 2.65 1.66 0.01; O -1.76 2.62 -0.44; Zr 0.24 0.69 -3.15; O 1.78 -0.59 -2.94; O -3.27 -0.10 -1.32"}, "hops": [{"top_eV": 3.12, "neighbours_at_the_top_Å": "O 2.15, O 2.21, O 2.28, O 2.34, O 2.66, O 2.73", "next_site_eV": 2.66, "neighbours_there_Å": "O 2.13, O 2.31, O 2.34, O 2.35, O 2.55, O 2.69", "guest_moves_Å": 0.8, "film's_largest_move_Å": 2.1, "lesser_sites_passed": 2}, {"top_eV": 4.49, "neighbours_at_the_top_Å": "O 2.15, O 2.20, O 2.26, O 2.28, O 2.43", "next_site_eV": 4.3, "neighbours_there_Å": "O 2.17, O 2.19, O 2.21, O 2.31, O 2.41, O 2.73", "guest_moves_Å": 0.6, "film's_largest_move_Å": 1.3}, {"top_eV": 4.48, "neighbours_at_the_top_Å": "O 2.12, O 2.14, O 2.18, O 2.38, O 2.48", "next_site_eV": 4.25, "neighbours_there_Å": "O 2.10, O 2.12, O 2.21, O 2.53, O 2.55, Zr 2.91", "guest_moves_Å": 0.5, "film's_largest_move_Å": 1.2}, {"top_eV": 5.9, "neighbours_at_the_top_Å": "O 2.02, O 2.04, O 2.21, Zr 2.87", "next_site_eV": 0.66, "neighbours_there_Å": "O 2.29, O 2.30, O 2.33, O 2.36, O 2.43, O 2.44", "guest_moves_Å": 4.8, "film's_largest_move_Å": 1.1, "lesser_sites_passed": 4}, {"top_eV": 6.49, "neighbours_at_the_top_Å": "O 2.10, O 2.17, O 2.18, O 2.39, O 2.64, Zr 2.79", "next_site_eV": 4.39, "neighbours_there_Å": "O 2.12, O 2.18, O 2.21, O 2.22, O 2.46, Zr 3.14", "guest_moves_Å": 5.7, "film's_largest_move_Å": 0.9}, {"top_eV": 5.03, "neighbours_at_the_top_Å": "O 2.15, O 2.15, O 2.16, O 2.30, O 2.65", "next_site_eV": 4.78, "neighbours_there_Å": "O 2.11, O 2.17, O 2.21, O 2.21, O 2.39, Zr 3.31", "guest_moves_Å": 1.4, "film's_largest_move_Å": 1.7, "lesser_sites_passed": 2}], "film's_bonds_changed_at_the_end": {"broken": {"Zr–O": 7}, "made": {"Zr–O": 6}}, "lasting_change_in_the_film_eV": -0.66}}, "cell 3": {"search": "17 paths that a learned potential proposed, 570 pulls and 20 bands met 430 sites and 104 converged saddles, in 40,538 force calls, of which the last 9,781 gained little or nothing. It had gone on from a lower site that was found after it first ended.", "barrier_eV": {"r²SCAN": 5.42, "r²SCAN+rVV10": 5.42, "PBEsol": 4.84, "HSE06": 5.35, "DD-PBE0": 5.36}, "r²SCAN": {"lowest_site": {"film's_bonds_changed": {"broken": {"Zr–O": 41}, "made": {"Zr–O": 42}}, "neighbours_Å": "O 2.13, O 2.14, O 2.34, O 2.38", "guest's_Bader_charge_e": 1.96, "cell's_moment_μB": 0, "film's_strain_energy_eV": 4.25, "atoms_within_3.6_Å_of_the_guest_xyz": "O -1.87 0.12 1.02; O 0.42 -2.08 0.31; O -1.63 -1.29 -1.08; O 0.22 1.21 2.04; O 2.10 1.73 -1.19; O 2.69 -1.14 -0.72; O 2.73 0.48 1.38; O 0.70 -0.91 -2.90; Zr -2.78 0.04 -1.93; O -1.53 3.02 0.36; Zr 2.42 0.04 -2.41; Zr -1.18 -3.25 -0.54; O -0.18 -0.84 3.43; Zr -1.56 0.74 3.12"}, "highest_top": {"distance_from_the_lowest_site_Å": 4.1, "film's_bonds_changed_since_then": {"broken": {"Zr–O": 10}, "made": {"Zr–O": 9}}, "neighbours_Å": "O 2.13, O 2.15, O 2.22, O 2.57, O 2.69, Zr 3.02", "guest's_Bader_charge_e": 1.82, "cell's_moment_μB": 0, "film's_strain_energy_eV": 6.44, "atoms_within_3.6_Å_of_the_guest_xyz": "O -1.09 -1.82 -0.16; O -1.24 0.70 -1.61; O -1.15 1.57 1.08; O 1.31 1.93 1.08; O 1.89 1.10 -1.56; O 2.50 -1.21 -0.69; Zr 2.92 0.65 0.44; Zr -0.07 3.04 -0.22; Zr -2.60 -0.83 -1.52; O 2.53 -0.91 1.88; Zr 0.36 -2.86 -1.84; Zr 0.05 1.96 2.90; O 1.20 -1.39 -3.05"}, "hops": [{"top_eV": 3.54, "neighbours_at_the_top_Å": "O 2.21, O 2.25, O 2.30, O 2.65, O 2.70", "next_site_eV": 2.72, "neighbours_there_Å": "O 2.08, O 2.26, O 2.29, O 2.53", "guest_moves_Å": 1.4, "film's_largest_move_Å": 2.2}, {"top_eV": 3.69, "top_is": "the highest point of a pull or a band, as no saddle converged", "neighbours_at_the_top_Å": "O 2.05, O 2.16, O 2.38, O 2.52, Zr 2.91", "next_site_eV": 0.16, "neighbours_there_Å": "O 2.15, O 2.17, O 2.36, O 2.40", "guest_moves_Å": 1.5, "film's_largest_move_Å": 1.2}, {"top_eV": 5.42, "neighbours_at_the_top_Å": "O 2.13, O 2.15, O 2.22, O 2.57, O 2.69, Zr 3.02", "next_site_eV": 2.53, "neighbours_there_Å": "O 2.12, O 2.21, O 2.23, O 2.39, O 2.67, O 2.72", "guest_moves_Å": 5.0, "film's_largest_move_Å": 2.2, "lesser_sites_passed": 2}, {"top_eV": 5.17, "neighbours_at_the_top_Å": "O 2.09, O 2.13, O 2.15, O 2.56", "next_site_eV": 2.47, "neighbours_there_Å": "O 2.25, O 2.26, O 2.30, O 2.33, O 2.47, O 2.72", "guest_moves_Å": 3.4, "film's_largest_move_Å": 2.6, "lesser_sites_passed": 3}, {"top_eV": 3.53, "neighbours_at_the_top_Å": "O 2.18, O 2.29, O 2.39, O 2.48, O 2.55", "next_site_eV": 2.52, "neighbours_there_Å": "O 2.23, O 2.25, O 2.38, O 2.39, O 2.54", "guest_moves_Å": 0.1, "film's_largest_move_Å": 1.2, "lesser_sites_passed": 3}, {"top_eV": 4.13, "neighbours_at_the_top_Å": "O 2.16, O 2.21, O 2.23, O 2.31", "next_site_eV": 3.54, "neighbours_there_Å": "O 2.20, O 2.22, O 2.23, O 2.37, O 2.53", "guest_moves_Å": 2.2, "film's_largest_move_Å": 2.5, "lesser_sites_passed": 4}], "film's_bonds_changed_at_the_end": {"broken": {"Zr–O": 25}, "made": {"Zr–O": 32}}, "lasting_change_in_the_film_eV": 3.51}}}, "doubts": ["Some of these results are doubtful; see the notes after them."], "notes_on_the_results": {"doubts": ["In cell 1 the guest leaves the film damaged, so a lower way probably exists, which may be a collective one.", "In the single step over the highest top in cell 1, one of the film's atoms moves 1.7 Å, and the guest only 0.5 Å. That may be what frees the guest, or a lower chain may avoid it.", "In cell 3 the guest leaves the film damaged, so a lower way probably exists, which may be a collective one."]}, "run_times": ["further relaxations at one charge, in r²SCAN at the searches' cutoff, in our DFT code, 3 runs (109 atoms): 55 to 59 s each on one H100.", "a stretch of the search for hops, in r²SCAN at the searches' cutoff, in our DFT code, 12 runs (109 atoms): 308 to 2,232 s each on one H100.", "searches for saddles and their ends with a learned potential, and not DFT, 10 runs (109 atoms): 294 to 698 s each on one shared H100.", "saddles from proposed paths, in r²SCAN at the searches' cutoff, in our DFT code, 5 runs (109 atoms): 83 to 222 s each on one H100.", "bands that could complete a lower chain, in r²SCAN at the searches' cutoff, in our DFT code, 2 runs (109 atoms): 23 to 54 s each on one H100.", "relaxations of the film with the guest taken out, in r²SCAN at the searches' cutoff, in our DFT code, 5 runs (108 atoms): 192 to 458 s each on 4 vCPUs (AMD EPYC 9755).", "single points in r²SCAN, with the search for lower states, in our DFT code, 14 runs (108 to 109 atoms): 113 to 832 s each on 8 vCPUs (AMD EPYC 9755).", "single points in r²SCAN, then r²SCAN+rVV10, then PBEsol, with the search for lower states, in our DFT code, 7 runs (109 atoms): 183 to 248 s each on 8 vCPUs (AMD EPYC 9755).", "single points in HSE06, then DD-PBE0, with the search for lower states, in our DFT code, 5 runs (109 atoms): 16 to 35 s each on one H100.", "single points in HSE06, then DD-PBE0, with the search for lower states, in our DFT code, 2 runs (109 atoms): 310 to 398 s each on 16 vCPUs (AMD EPYC 9755)."]}